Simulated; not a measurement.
{"formula": "AgSb3", "space_group": "R-3m", "property": "plasma frequency and Fermi velocity", "method": {"name": "r²SCAN+rVV10", "program": "The DFT code and BoltzTraP2 26.3.1", "known_error": "In our tests on 28 metals, its plasma frequencies missed the measured ones by 13% in the median and were mostly too high, most of all in the magnets Fe and FeSn, at 1.7 and 2.6 times the measured."}, "notes": ["BoltzTraP2 interpolated the bands from 213 irreducible k-points. The sums over the Fermi surface are at 300 K, without spin–orbit coupling. The plasma frequency is Drude's, unscreened. All electrons are taken to have one mean free path λ, which isn't calculated. Correlations that make electrons heavier are left out."], "values": {"plasma_frequency_eV": 7.81, "rms_fermi_velocity_1e5_m_per_s": 11.3, "resistivity_times_mean_free_path_1e-16_ohm_m2": 9.78, "lowest_plasma_frequency_eV": 7.54, "highest_plasma_frequency_eV": 8.33, "resistivity_times_mean_free_path_along_best_axis_1e-16_ohm_m2": 9.04, "resistivity_times_mean_free_path_along_worst_axis_1e-16_ohm_m2": 10.2}, "structure": {"cell": {"a": 4.196, "c": 20.374}, "sites": [["Ag", "3a", 0, 0, 0], ["Sb", "3b", 0, 0, 0.5], ["Sb", "6c", 0, 0, 0.2576]], "relaxed_in": "r²SCAN+rVV10", "starting_structure": "a calculated one from the Alexandria database"}, "ground_state": {"method": "r²SCAN+rVV10", "program": "dft", "energy_above_hull_meV_per_atom": 110, "magnetic_order": "none"}, "notes_on_the_results": {"notes": ["The plasma frequency is 7.54 eV in the ab plane and 8.33 along c, with a root mean square of 7.81. On their own k-mesh, these sums have 0.47 states per eV and atom at the Fermi level.", "The resistivity times λ is 10.2 × 10⁻¹⁶ Ω m² in the ab plane and 9.04 along c, with a harmonic mean of 9.78."]}, "run_times": {"this_property": ["r²SCAN+rVV10 single point with band energies, 2 runs (4 atoms, 500 k-points): 10 s (bands at 98 k-points) and 12 s (bands at 213 k-points) on 4 vCPUs (AMD EPYC).", "r²SCAN+rVV10 single point with band energies (4 atoms, 500 k-points, bands at 320 k-points): 6 s on 16 vCPUs (AMD EPYC).", "BoltzTraP2, band interpolation and Boltzmann transport, 2 runs (4 atoms, 4 bands): 10 s (98 irreducible k-points) and 11 s (213 irreducible k-points) on 4 vCPUs (AMD EPYC).", "Together these used 4.5 vCPU-minutes."]}}